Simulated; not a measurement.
{"formula": "Hf3Ni7Si4", "space_group": "C2/m", "property": "relaxed structure and formation energy", "method": {"name": "r²SCAN", "program": "dft", "known_error": "On alloys and other crystals with few anions or none in our tests, it missed measured formation enthalpies by 0.05 eV per atom and volumes by 1.5% on average. Its competing phases and elements may have used any of our builds. Put on one zero, their energies agreed within 0.13 meV per atom in nine of ten, but about one magnetic run in fifty ended in another state."}, "notes": ["A learned potential took the relaxation's first steps, and DFT finished it. No distortion of lower symmetry was looked for, except any that an order of spins or orbitals brings, so the crystal may be unstable against one.", "The values with spin–orbit coupling rest on a further run, with no atom moved. All the others leave it out.", "The hull is built from a list of measured and predicted phases of these elements, in the same method. Most of those were relaxed by a learned potential and then loosely by DFT, which in a few left the potential's cell as it was.", "In our tests the cohesive energies of 22 transition metals missed by 0.4 eV per atom on average, and a compound carries its elements' errors in proportion.", "The states at the Fermi level are averaged over about 0.1 eV.", "A label such as Hf1 counts that element's sites, in the structure's order.", "The formation energy is relative to hcp Hf, ferromagnetic fcc Ni and diamond Si.", "Our list of phases has no other structure of this formula, so none was compared."], "values": {"formation_energy_eV_per_atom": -0.749, "energy_above_hull_meV_per_atom": 53, "cohesive_energy_eV_per_atom": 5.77, "band_gap_eV": 0.0, "states_at_fermi_level_per_eV_per_atom": 0.62, "unenhanced_sommerfeld_coefficient_mJ_per_K2_per_mol_of_atoms": 1.45, "density_g_per_cm3": 9.64, "volume_Å3_per_atom": 13.02, "magnetic_order": "none", "formation_energy_with_spin_orbit_eV_per_atom": -0.75, "band_gap_with_spin_orbit_eV": 0.0, "states_at_fermi_level_with_spin_orbit_per_eV_per_atom": 0.61, "dimensions_of_bonding": 3, "is_polar": false, "nearest_neighbours_Å": {"Ni–Si": 2.27, "Hf–Ni": 2.7, "Hf–Si": 2.7}, "neighbours": {"Hf1": "6 Si (2 at 2.70 and 4 at 2.77 Å), 10 Ni (2 at 3.01, 4 at 3.09 and 4 at 3.14 Å) and 4 Hf (2 at 3.67 and 2 at 3.70 Å)", "Hf2": "10 Ni at 2.70 to 2.94 Å, 4 Si (2 at 2.73 and 2 at 2.76 Å) and 3 Hf (1 at 3.67 and 2 at 3.70 Å) [2 more Si at 3.41 to 3.53 Å]", "Ni1": "2 Si at 2.31 Å (180° apart), 6 Ni (4 at 2.62 and 2 at 2.73 Å) and 4 Hf at 2.75 Å [cuboctahedron]", "Ni2": "3 Si (2 at 2.31 and 1 at 2.36 Å), 5 Ni (2 at 2.56, 2 at 2.68 and 1 at 2.73 Å) and 4 Hf (2 at 2.74, 1 at 2.80 and 1 at 3.01 Å)", "Ni3": "4 Si (2 at 2.31, 1 at 2.32 and 1 at 2.33 Å), 3 Ni (1 at 2.54 and 2 at 2.71 Å) and 5 Hf (2 at 2.83, 1 at 2.94 and 2 at 3.14 Å)", "Ni4": "3 Si (1 at 2.27 and 2 at 2.30 Å), 5 Ni (1 at 2.54, 2 at 2.56 and 2 at 2.62 Å) and 4 Hf (1 at 2.70, 1 at 2.80 and 2 at 3.09 Å)", "Si1": "6 Ni (2 at 2.30, 3 at 2.31 and 1 at 2.32 Å) and 3 Hf (1 at 2.70 and 2 at 2.76 Å)", "Si2": "5 Ni at 2.27 to 2.36 Å and 4 Hf (2 at 2.73 and 2 at 2.77 Å)"}, "shortest_distances_of_other_pairs_Å": {"Si–Si": 3.7}, "lowest_mixture_of_other_formulas": [{"formula": "Hf6Ni16Si7", "space_group": "Fm-3m", "share_of_atoms": 0.609, "formation_energy_eV_per_atom": -0.794, "structure_is_from": "the Materials Project"}, {"formula": "Hf3Ni4Si4", "space_group": "Immm", "share_of_atoms": 0.277, "formation_energy_eV_per_atom": -0.873, "structure_is_by_analogy": true}, {"formula": "HfNi5Si3", "space_group": "P2_1/m", "share_of_atoms": 0.113, "formation_energy_eV_per_atom": -0.676, "structure_is_from": "our own calculations"}], "energy_above_that_mixture_meV_per_atom": 53}, "structure": {"cell": {"a": 14.012, "b": 3.701, "c": 8.647, "beta": 125.58}, "sites": [["Hf", "2a", 0, 0, 0], ["Hf", "4i", 0.3214, 0, 0.3257], ["Ni", "2c", 0, 0, 0.5], ["Ni", "4i", 0.1652, 0, 0.4278], ["Ni", "4i", 0.311, 0, 0.9757], ["Ni", "4i", 0.4902, 0, 0.7044], ["Si", "4i", 0.1102, 0, 0.8281], ["Si", "4i", 0.3409, 0, 0.7379]], "relaxed_in": "r²SCAN", "before_relaxation": {"source": "a calculated one from the Alexandria database", "space_group": "C2/m", "cell": {"a": 14.136, "b": 3.73, "c": 8.707, "beta": 125.57}, "sites": [["Hf", "2a", 0, 0, 0], ["Hf", "4i", 0.3211, 0, 0.3251], ["Ni", "2c", 0, 0, 0.5], ["Ni", "4i", 0.1648, 0, 0.4277], ["Ni", "4i", 0.3111, 0, 0.9752], ["Ni", "4i", 0.4901, 0, 0.7047], ["Si", "4i", 0.1105, 0, 0.8282], ["Si", "4i", 0.3409, 0, 0.7384]]}}, "notes_on_the_results": {"notes": ["The relaxed crystal is itself among the listed phases, one from Alexandria.", "No lower state came from starting with parallel or opposed spins."]}, "run_times": {"relaxation_and_ground_state": ["The learned potential PET-OMat, first guess at the structure, which DFT may not use (14 atoms): 8 s on 4 vCPUs (AMD EPYC).", "r²SCAN single point, 9 runs: from 17 s (14 atoms, 200 k-points, light settings) to 76 s (14 atoms, 540 k-points) on 4 vCPUs, summing to 7.5 min.", "r²SCAN single point, 3 runs (spin-polarised, light settings): from 12 s (14 atoms, 200 k-points) to 40 s (28 atoms, 96 k-points) on 16 vCPUs, summing to 80 s.", "r²SCAN relaxation (14 atoms, 240 k-points, 5 steps): 4 s on one H100 GPU.", "r²SCAN single point with band energies (14 atoms, 288 k-points, bands at 347 k-points): 3 s on one H100 GPU.", "r²SCAN single point with density of states (14 atoms, 120 k-points, 960-point k-mesh for the density of states): 62 s on 4 vCPUs (Intel Xeon 6975P-C).", "r²SCAN+SOC single point with density of states (14 atoms, 120 k-points, 960-point k-mesh for the density of states): 49 s on 16 vCPUs (AMD EPYC).", "Together these used 69 vCPU-minutes and 7 s of an H100."]}}